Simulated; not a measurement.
{"reaction": "[Co(H₂O)₆]²⁺ + C₇H₅O₂⁻ ⇌ [Co(C₇H₅O₂)(H₂O)₅]⁺ + H₂O", "what": "Binding of C₇H₅O₂⁻, to give Co(II) with 1 × benzoate, at a net charge of +1", "ligand": {"name": "benzoate", "as_a_neutral_molecule": "C₇H₆O₂", "SMILES_without_its_movable_protons,_and_with_its_donors_numbered": "[O-:1]C(c1ccccc1)=[O:2]"}, "about": "An equilibrium in water at 25 °C and infinite dilution, of the sort that decides what wet etches, cleans and polishes dissolve and keep in solution. A complex here has one central atom, and is given in its lowest form found, with whatever number of bound waters that has. Ions and ligands are crossed to fill series, so many of these species would really precipitate, polymerise or react further, or form too slowly to be seen, and none of that is considered.", "series": ["Binding of C₇H₅O₂⁻, to give M(II) with 1 × benzoate, at a net charge of +1", "Binding of L, with a charge of −1, to give Co(II) with 1 × L, at a net charge of +1", "Binding of C₇H₅O₂⁻, to give Co(II) with n × benzoate, at a net charge of +2 − n"], "method": {"solvent": "There are two models of the water, both inside a continuum. The fuller one gives each solute 12 explicit outer waters, beyond any that are bound to its centre. The other has no outer waters. The continuum has no hydrogen bonds, and hydrates small or highly charged ions too weakly, so without outer waters a reaction that neutralises charge is often too favourable by many powers of ten.", "structures": "The learned potential OrbMol-v2, with a cheap continuum and corrections from DFT, searched the number of bound waters, the donors, the protons' places, the shape and the conformation. The lowest forms were then relaxed in B3LYP-D4 by PySCF, in C-PCM water with SMD's radii, with def2-SVP on H to F, def2-TZVP on heavier atoms (less the main groups' f functions), and diffuse functions on N, chalcogens and halogens. They were ranked by their free energy in ωB97M-V, the main method, less 8 kJ/mol for each bound water, which is our estimate of its gain from outer waters. The lowest was given outer waters, as were any close second and any likely form with one or two more bound waters, which may last only among outer ones. The lowest of those was then taken, by that method and the potential's vibrations, or by DFT's own where those were in doubt. It's used in every method. The model with no outer waters uses the form from which that cluster was begun, which needn't be its own lowest. Except under its clusters, a species is described below as it is with no outer waters.", "outer_waters": "The learned potential searched about 250 arrangements of the outer waters on that form, and B3LYP-D4 relaxed the whole of the likeliest cluster in which the solute keeps its protons and ligands. Its vibrations are from one-sided differences of DFT's forces, less the potential's estimate of their anharmonic error. A solute X has the chemical potential of X(H₂O)₁₂, less that of (H₂O)₁₂ at a twelfth of the liquid's concentration. One minimum so stands for the liquid's many arrangements. Bound waters may come off as it relaxes, which leaves more than 12 outer ones, and those further ones are subtracted at water's own chemical potential. The solute's conformation isn't searched again among the waters, so it may keep an inner hydrogen bond that they would really open. A free ligand, or an ion with only water's ligands, usually has the mean of two or three independent searches. Any CCSD(T) value with outer waters is ωB97M-V's, plus what CCSD(T) changes in the reaction without them, in which each proton is for this counted as H₃O⁺ less H₂O. There is none if a species has another form among the waters.", "free_energies": "All methods share the terms for nuclear motion: a rigid rotor with B3LYP-D4's unscaled harmonic vibrations, from differences of its forces, with Grimme's free-rotor entropy for modes under about 100 cm⁻¹. Small imaginary wavenumbers, which waters' nearly free turns often give, count as real. The terms include the spin's multiplicity and the symmetry number, which for a complex and its clusters is that of its donors on the nearest ideal polyhedron, halved if it's chiral and its ligand isn't. A linear complex has the whole molecule's, if that is larger. Other forms, conformers and orbital degeneracy aren't counted. Solutes are at 1 mol/L, and water is the pure liquid.", "energies": "Final energies are single points by PySCF, in the def2-TZVPD basis with density fitting, in SMD's continuum of water at 25 °C, with SMD18's radii for Br and I and at least 2 Å for each metal. Elements past Kr have def2's scalar-relativistic core potentials, and there is no other relativity, no spin–orbit coupling and no counterpoise correction. The second continuum is C-PCM, with 1.2 times the van der Waals radii (1.32 Å for H, and at least 2.4 Å for metals) and no surface tensions. The values in a vacuum are on the same structures. There most ions with two or more negative charges don't bind their last electrons, which only the basis holds in. Open shells are unrestricted. Several fillings of the centre's open shell were tried where its levels lie close.", "water": "With outer waters, a water molecule's chemical potential is the step from (H₂O)₁₂ to (H₂O)₁₃, by the means of about 16 searches of each. Without them, it's that of one molecule in the continuum, at 55.34 mol/L.", "properties": "Charges, spins and Wiberg's bond orders are of ωB97M-V's orbitals in SMD, in intrinsic atomic orbitals that are built on the free atoms' Hartree–Fock orbitals. The frontier levels are that calculation's too, where the lowest empty one is often a diffuse state, and the dipole is about the centre of mass.", "tests": "Of 464 species that were searched again with twice the starts, 13 came out over 14 kJ/mol lower with outer waters, which is 2.5 powers of ten in a constant, and 13 as much higher. The largest fall was 25 kJ/mol. Of 925 searches of outer waters on ions that had several, 1 ended over 25 kJ/mol above their middle one, or the lower of two. Such a stray is left out, but wouldn't be noticed in a complex with a ligand, which nearly always has only one. In 189 reactions with no outer waters, ωB97M-V/def2-QZVPPD was 2.9 kJ/mol from the main method on average (4.2% of their free energies' mean size). In 189 reactions with no outer waters, ωB97M-V by Psi4 was 0.9 kJ/mol from the main method on average (1.3% of their free energies' mean size).", "runs": "The runs below include those on rival forms, whose warnings needn't apply to the forms that are used."}, "results": [{"model": "with 12 outer waters", "equation": "[Co(H₂O)₆]²⁺ + C₇H₅O₂⁻ ⇌ [Co(C₇H₅O₂)(H₂O)₅]⁺ + H₂O", "known_error": "Against 553 binding constants that were measured, or follow from measured constants, ωB97M-V's values with 12 outer waters were 2.5 powers of ten off on average (50% of their mean size), with a mean error of +1.8. The other methods' average misses were: PBE0-D3(BJ) 3.3, r²SCAN-D4 2.9, CCSD(T) 2.5 (on 131). Between like-charged cases that differ only in the ion or the ligand, the 2741 changes were off by 67% of their measured mean size, and 92% of the 1754 of a power of ten or more had the right sign. Within one oxidation state, the 2708 changes were off by 67% of their measured mean size, and 92% of the 1736 of a power of ten or more had the right sign. The check of ωB97M-V, whose marks were 2 powers of ten, 50% and 85%, was missed. For the 270 with a ligand that we class, like this one, as binding by one donor, the mean error was +0.3, with a standard deviation of 1.9. For the 137 with this case's charges, the mean error was +1.3, with a standard deviation of 2.0. For the 52 with this ion, the mean error was +2.8, with a standard deviation of 2.4. For the 5 with this ligand, the mean error was +3.1, with a standard deviation of 1.0.", "scatter": "Independent searches of one solute's outer waters scatter by about 6 kJ/mol, which here is a standard deviation of about 1.3 in the value.", "log₁₀ K of binding": {"ωB97M-V": 4.9, "PBE0-D3(BJ)": 5.3, "r²SCAN-D4": 5.3}, "agreement": "The 3 methods agree in sign, and span 0.4, or 8% of ωB97M-V's value. They share the structures and the model of the water, whose errors aren't in that spread."}, {"model": "with no outer waters", "equation": "[Co(H₂O)₆]²⁺ + C₇H₅O₂⁻ ⇌ [Co(C₇H₅O₂)(H₂O)₅]⁺ + H₂O", "known_error": "Against 553 binding constants that were measured, or follow from measured constants, ωB97M-V's values with no outer waters were 9.3 powers of ten off on average (185% of their mean size), with a mean error of +9.3. The other methods' average misses were: PBE0-D3(BJ) 10.0, r²SCAN-D4 10.1, LC-ωPBE-D3(BJ) 10.4, CCSD(T) 9.1 (on 188). Between like-charged cases that differ only in the ion or the ligand, the 2741 changes were off by 121% of their measured mean size, and 93% of the 1754 of a power of ten or more had the right sign. Within one oxidation state, the 2708 changes were off by 120% of their measured mean size, and 93% of the 1736 of a power of ten or more had the right sign. The check of ωB97M-V, whose marks were 2 powers of ten, 50% and 85%, was missed. For the 270 with a ligand that we class, like this one, as binding by one donor, the mean error was +6.9, with a standard deviation of 5.1. For the 137 with this case's charges, the mean error was +7.7, with a standard deviation of 4.2. For the 52 with this ion, the mean error was +7.8, with a standard deviation of 5.1. For the 5 with this ligand, the mean error was +6.7, with a standard deviation of 2.5.", "log₁₀ K of binding": {"ωB97M-V": 6.4, "PBE0-D3(BJ)": 6.6, "r²SCAN-D4": 7.3, "LC-ωPBE-D3(BJ)": 6.2}, "agreement": "The 4 methods agree in sign, and span 1.1, or 17% of ωB97M-V's value. They share the structures and the model of the water, whose errors aren't in that spread.", "in_another_continuum": {"ωB97M-V in C-PCM": 11.3}}], "free_energy's_parts_kJ_per_mol": {"ωB97M-V energy in a vacuum": -911.1, "ωB97M-V SMD solvation": 849.9, "B3LYP-D4 nuclear motion, with spin and symmetry": 24.5, "total with no outer waters": -36.6, "ωB97M-V change to the model with outer waters": 8.4, "total with 12 outer waters": -28.2}, "species": [{"species": "[Co(H₂O)₆]²⁺", "spin": "quartet", "spins_tried": ["quartet"], "ωB97M-V_⟨S²⟩": 3.754, "coordination_number": 6, "shape": "octahedral", "bonds_to_the_centre": [{"donor": "H₂O", "B3LYP-D4_lengths_Å": [2.112, 2.113, 2.113, 2.126, 2.126, 2.126], "ωB97M-V_bond_orders": [0.16, 0.16, 0.16, 0.16, 0.16, 0.16]}], "ωB97M-V_charges_e": {"Co": 1.44, "H₂O, on average": 0.09}, "ωB97M-V_spin_on_the_centre": 2.8, "most_positive_proton": {"on": "O", "ωB97M-V_charge_e": 0.436, "B3LYP-D4_bond_length_Å": 0.971}, "ωB97M-V_levels_eV": {"highest filled": -10.672, "lowest empty": 0.311}, "ωB97M-V_dipole_D": 8.37, "ωB97M-V_SMD_solvation_energy_kJ_per_mol": -928.8, "B3LYP-D4_zero_point_energy_kJ_per_mol": 384.8, "B3LYP-D4_symmetric_stretch_of_the_bonds_to_the_centre_cm⁻¹": 346, "symmetry_number": 24, "searched": {"relaxations by the learned potential": 396, "constitutions ranked by DFT": 13, "forms that DFT began to relax": 12}, "other_forms": [{"form": "[Co(H₂O)₅]²⁺", "spin": "quartet", "shape": "trigonal bipyramidal", "donors": {"H₂O": 5}, "free_energy_above_it_with_no_outer_waters_kJ_per_mol": {"ωB97M-V": 27.5, "PBE0-D3(BJ)": 23.6, "r²SCAN-D4": 29.8, "LC-ωPBE-D3(BJ)": 21.7}}], "its_clusters_with_outer_waters": [{"hydrogen_bonds_given_to_the_outer_waters": 12, "hydrogen_bonds_taken_from_them": 6, "ωB97M-V_charge_on_them_e": 0.52, "B3LYP-D4_bonds_to_the_centre_Å": {"H₂O": [2.138, 2.142, 2.143, 2.153, 2.156, 2.156]}, "ωB97M-V_chemical_potential_less_that_with_no_outer_waters_kJ_per_mol": -12.3}, {"hydrogen_bonds_given_to_the_outer_waters": 12, "hydrogen_bonds_taken_from_them": 3, "ωB97M-V_charge_on_them_e": 0.63, "B3LYP-D4_bonds_to_the_centre_Å": {"H₂O": [2.072, 2.134, 2.137, 2.148, 2.15, 2.172]}, "ωB97M-V_chemical_potential_less_that_with_no_outer_waters_kJ_per_mol": -23.4}, {"hydrogen_bonds_given_to_the_outer_waters": 12, "hydrogen_bonds_taken_from_them": 4, "ωB97M-V_charge_on_them_e": 0.59, "B3LYP-D4_bonds_to_the_centre_Å": {"H₂O": [2.073, 2.13, 2.151, 2.156, 2.162, 2.167]}, "ωB97M-V_chemical_potential_less_that_with_no_outer_waters_kJ_per_mol": -14.9}]}, {"species": "C₇H₅O₂⁻", "spin": "singlet", "ωB97M-V_most_negative_donor's_charge_e": -0.78, "ωB97M-V_levels_eV": {"highest filled": -9.283, "lowest empty": 1.095}, "ωB97M-V_dipole_D": 13.44, "ωB97M-V_SMD_solvation_energy_kJ_per_mol": -278.7, "B3LYP-D4_zero_point_energy_kJ_per_mol": 269.1, "symmetry_number": 2, "searched": {"relaxations by the learned potential": 132, "constitutions ranked by DFT": 1, "forms that DFT began to relax": 1}, "its_clusters_with_outer_waters": [{"hydrogen_bonds_given_to_the_outer_waters": 0, "hydrogen_bonds_taken_from_them": 4, "ωB97M-V_charge_on_them_e": -0.29, "ωB97M-V_chemical_potential_less_that_with_no_outer_waters_kJ_per_mol": -3.8}, {"hydrogen_bonds_given_to_the_outer_waters": 0, "hydrogen_bonds_taken_from_them": 4, "ωB97M-V_charge_on_them_e": -0.3, "ωB97M-V_chemical_potential_less_that_with_no_outer_waters_kJ_per_mol": -1.5}, {"hydrogen_bonds_given_to_the_outer_waters": 0, "hydrogen_bonds_taken_from_them": 4, "ωB97M-V_charge_on_them_e": -0.3, "ωB97M-V_chemical_potential_less_that_with_no_outer_waters_kJ_per_mol": -3.3}]}, {"species": "[Co(C₇H₅O₂)(H₂O)₅]⁺", "spin": "quartet", "spins_tried": ["quartet"], "ωB97M-V_⟨S²⟩": 3.754, "coordination_number": 6, "shape": "octahedral", "opposite_each_other": ["H₂O and H₂O", "H₂O and H₂O", "H₂O and carboxyl O of C₇H₅O₂"], "bonds_to_the_centre": [{"donor": "carboxyl O of C₇H₅O₂", "B3LYP-D4_lengths_Å": [2.058], "ωB97M-V_bond_orders": [0.21]}, {"donor": "H₂O", "B3LYP-D4_lengths_Å": [2.118, 2.127, 2.142, 2.15, 2.159], "ωB97M-V_bond_orders": [0.16, 0.15, 0.15, 0.15, 0.15]}], "ωB97M-V_charges_e": {"Co": 1.42, "C₇H₅O₂": -0.77, "H₂O, on average": 0.07}, "ωB97M-V_spin_on_the_centre": 2.8, "most_positive_proton": {"on": "O", "ωB97M-V_charge_e": 0.435, "B3LYP-D4_bond_length_Å": 0.971}, "ωB97M-V_levels_eV": {"highest filled": -9.508, "lowest empty": 0.465}, "ωB97M-V_dipole_D": 15.3, "ωB97M-V_SMD_solvation_energy_kJ_per_mol": -326.9, "B3LYP-D4_zero_point_energy_kJ_per_mol": 598.4, "symmetry_number": 4, "searched": {"relaxations by the learned potential": 176, "constitutions ranked by DFT": 16, "forms that DFT began to relax": 9}, "other_forms": [{"form": "[Co(C₇H₅O₂)(H₂O)₄]⁺", "spin": "quartet", "shape": "octahedral", "donors": {"carboxyl O of C₇H₅O₂": 2, "H₂O": 4}, "free_energy_above_it_with_no_outer_waters_kJ_per_mol": {"ωB97M-V": -2.2, "PBE0-D3(BJ)": -2.5, "r²SCAN-D4": -1.1, "LC-ωPBE-D3(BJ)": -6.6}}], "B3LYP-D4_harmonic_wavenumbers_cm⁻¹": "17 28 64 67 80 91 104 118 125 127 132 134 143 151 152 171 184 199 239 270 298 305 310 326 333 360 397 401 409 412 440 454 521 542 555 556 563 564 628 687 697 708 738 812 849 867 884 975 1012 1014 1040 1040 1088 1154 1155 1178 1313 1369 1418 1466 1516 1537 1579 1582 1586 1588 1602 1639 1653 3180 3189 3198 3211 3214 3475 3521 3751 3752 3753 3794 3800 3827 3827 3828", "B3LYP-D4_atoms_Å": "Co 0.000 0.000 0.000; O 1.549 0.178 -1.343; C 1.929 1.288 -1.849; C 3.050 1.242 -2.846; C 3.641 0.018 -3.200; C 4.683 -0.019 -4.129; C 5.143 1.167 -4.713; C 4.558 2.391 -4.365; C 3.516 2.428 -3.436; O 1.406 2.397 -1.549; H 3.281 -0.904 -2.743; H 5.137 -0.975 -4.399; H 5.958 1.138 -5.441; H 4.916 3.318 -4.820; H 3.059 3.380 -3.163; O -1.150 1.492 -1.035; O -1.600 -0.232 1.368; O 0.833 1.672 1.083; O -0.800 -1.664 -1.086; O 1.138 -1.366 1.166; H -2.036 -1.100 1.376; H -1.736 -1.589 -1.332; H 0.924 -2.305 1.039; H 1.120 2.249 0.340; H -0.426 2.052 -1.399; H -0.330 -1.855 -1.914; H 2.099 -1.300 1.037; H -1.652 1.168 -1.800; H -2.316 0.418 1.276; H 0.180 2.191 1.579", "forms_compared_with_outer_waters": {"about": "Each is from its own search, and as DFT left it. Their free energies are by ωB97M-V and the learned potential's vibrations, and are unsure by about 10 kJ/mol. ", "forms": [{"form": "[Co(C₇H₅O₂)(H₂O)₅]⁺", "spin": "quartet", "shape": "octahedral", "donors": {"carboxyl O of C₇H₅O₂": 1, "H₂O": 5}, "free_energy_kJ_per_mol": 0}, {"form": "[Co(C₇H₅O₂)(H₂O)₄]⁺", "spin": "quartet", "shape": "octahedral", "donors": {"carboxyl O of C₇H₅O₂": 2, "H₂O": 4}, "free_energy_kJ_per_mol": 8}]}, "its_clusters_with_outer_waters": [{"hydrogen_bonds_given_to_the_outer_waters": 9, "hydrogen_bonds_taken_from_them": 6, "ωB97M-V_charge_on_them_e": 0.28, "B3LYP-D4_bonds_to_the_centre_Å": {"carboxyl O of C₇H₅O₂": [2.113], "H₂O": [2.126, 2.13, 2.147, 2.147, 2.158]}, "ωB97M-V_chemical_potential_less_that_with_no_outer_waters_kJ_per_mol": -20.4}], "the_first_cluster's_B3LYP-D4_atoms_Å": "Co 0.000 0.000 0.000; O 1.437 0.452 -1.482; C 1.568 1.504 -2.186; C 2.849 1.675 -2.944; C 3.873 0.720 -2.826; C 5.070 0.881 -3.527; C 5.255 1.997 -4.350; C 4.240 2.954 -4.470; C 3.043 2.795 -3.770; O 0.673 2.396 -2.266; H 3.728 -0.147 -2.181; H 5.861 0.134 -3.429; H 6.192 2.123 -4.899; H 4.383 3.827 -5.111; H 2.254 3.542 -3.862; O -1.330 1.471 -0.823; O -1.464 -0.455 1.479; O 0.968 1.496 1.218; O -0.908 -1.548 -1.179; O 1.348 -1.510 0.649; H -2.316 -0.805 1.120; H -1.726 -1.218 -1.610; H 0.959 -1.993 1.414; H 0.947 2.409 0.830; H -0.727 1.897 -1.493; H -0.282 -1.802 -1.898; H 2.169 -1.094 0.998; H -2.068 1.021 -1.300; H -1.731 0.344 2.008; H 0.678 1.598 2.157; O -3.240 -0.200 -1.785; H -3.911 -0.140 -2.481; H -3.702 -0.492 -0.961; O 0.371 1.635 3.904; H 0.806 2.357 4.381; H 0.893 0.812 4.111; O -0.024 -2.288 2.898; H -0.468 -3.114 3.142; H -0.713 -1.695 2.511; O 0.757 3.975 0.099; H 0.739 3.608 -0.809; H -0.190 4.047 0.348; O -4.738 0.699 2.607; H -5.111 0.318 3.416; H -3.854 1.046 2.866; O 1.822 -0.631 4.167; H 2.448 -0.452 3.434; H 1.196 -1.294 3.799; O -1.920 3.518 0.849; H -1.846 2.785 0.186; H -2.690 4.043 0.584; O 1.174 -1.893 -2.943; H 1.512 -1.098 -2.477; H 1.775 -2.609 -2.690; O -2.182 1.723 2.919; H -2.113 2.451 2.255; H -1.340 1.747 3.428; O -4.008 -1.052 0.670; H -4.387 -0.466 1.378; H -4.393 -1.930 0.808; O 3.240 0.088 1.807; H 2.614 0.798 1.535; H 4.122 0.364 1.517; O -0.286 4.516 -3.769; H -0.797 5.007 -3.108; H 0.114 3.773 -3.267"}], "run_times": ["a search by a learned potential (OrbMol-v2, with a cheap continuum), with single points by B3LYP-D4 in C-PCM water in PySCF, 4 runs (3 to 22 atoms): 18 to 286 s each on 8 vCPUs (AMD EPYC, Intel Xeon).", "relaxation of the likeliest forms by B3LYP-D4 in C-PCM water, in PySCF, 2 runs (22 atoms): 819 to 1,046 s each on 8 vCPUs (AMD EPYC, Intel Xeon).", "a search by a learned potential (OrbMol-v2, with a cheap continuum), with single points and forces by B3LYP-D4 in C-PCM water in PySCF, 2 runs (22 to 30 atoms): 264 to 2,026 s each on 8 vCPUs (AMD EPYC, Intel Xeon).", "relaxation of the likeliest forms by B3LYP-D4 in C-PCM water, in PySCF, 2 runs (3 to 14 atoms): 17 to 75 s each on 4 vCPUs (AMD EPYC).", "vibrations by B3LYP-D4 in C-PCM water, in PySCF, 2 runs (3 to 14 atoms): 5 to 315 s each on 4 vCPUs (AMD EPYC).", "def2-TZVPD single points in PySCF, in four functionals in SMD water, and in ωB97M-V also in C-PCM and a vacuum, 6 runs (3 to 19 atoms): 11 to 529 s each on 4 vCPUs (AMD EPYC, Intel Xeon).", "vibrations by B3LYP-D4 in C-PCM water, in PySCF, 3 runs (16 to 27 atoms): 251 to 1,702 s each on 16 vCPUs (AMD EPYC, Intel Xeon).", "a search of outer waters by a learned potential (OrbMol-v2, with a cheap continuum), 8 runs (50 to 66 atoms): 675 to 1,636 s each on 32 vCPUs (AMD EPYC, Intel Xeon).", "relaxation with outer waters by B3LYP-D4 in C-PCM water, in PySCF, 6 runs (50 to 55 atoms): 441 to 1,806 s each on 16 vCPUs (AMD EPYC, Intel Xeon).", "vibrations with outer waters by B3LYP-D4 in C-PCM water, in PySCF, 21 runs (50 to 66 atoms): 1,097 to 4,820 s each on 32 vCPUs (AMD EPYC, Intel Xeon).", "def2-TZVPD single points in PySCF, in three functionals in SMD water, 6 runs (50 to 55 atoms): 773 to 1,709 s each on 16 vCPUs (AMD EPYC).", "relaxation of the likeliest forms by B3LYP-D4 in C-PCM water, in PySCF (30 atoms): 3,590 s on 16 vCPUs (AMD EPYC).", "def2-TZVPD single points in PySCF, in four functionals in SMD water, and in ωB97M-V also in C-PCM and a vacuum, 4 runs (27 to 30 atoms): 1,062 to 1,308 s each on 8 vCPUs (AMD EPYC, Intel Xeon).", "vibrations by B3LYP-D4 in C-PCM water, in PySCF (30 atoms): 1,285 s on 32 vCPUs (AMD EPYC).", "relaxation with outer waters by B3LYP-D4 in C-PCM water, in PySCF, 2 runs (63 to 66 atoms): 1,619 to 2,805 s each on 32 vCPUs (AMD EPYC, Intel Xeon).", "def2-TZVPD single points in PySCF, in three functionals in SMD water, 2 runs (63 to 66 atoms): 1,777 to 1,997 s each on 32 vCPUs (AMD EPYC)."]}